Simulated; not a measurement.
{"formula": "Sr2SiS4", "space_group": "Pnma", "property": "spin–orbit splittings at the band edges", "method": {"name": "r²SCAN with spin–orbit coupling", "program": "dft", "known_error": "In our tests on 11 semiconductors with no atom heavier than tellurium, r²SCAN's split-off energies were typically 5% under the measured ones (in Carrier and Wei, arXiv:cond-mat/0403409), while its gaps are usually too narrow, and its spin splittings have had only one test against measurement (Sakano et al., arXiv:1205.3005)."}, "notes": ["The bands, and so the gap, were made self-consistent with spin–orbit coupling, with no atom moved.", "The crystal has an inversion, which with time reversal keeps every level twofold, so no band's spins are split.", "Coordinates of k are in the reciprocal axes of the conventional cell.", "The remaining notes are on the crystal's structure and ground state.", "The gap in r²SCAN+rVV10 is typically 20 to 30% too narrow, by our tests."], "caution": "The crystal's structure or ground state is in some doubt; see the notes after the results.", "values": {"r²SCAN_gap_without_the_coupling_eV": 3.49, "r²SCAN_gap_with_the_coupling_eV": 3.49, "valence_top_at": "near k = (0, 0, 0.44)", "conduction_bottom_at": "near k = (0, 0, 0.48)", "valence_spin_splitting_meV": 0, "valence_spin_splitting_coefficient_α_eV_Å": 0, "conduction_spin_splitting_meV": 0, "conduction_spin_splitting_coefficient_α_eV_Å": 0}, "measured": ["Measured on Sr2SiS4 (monoclinic P21/m): band gap 4.35 eV (powder, diffuse reflectance)."], "structure": {"cell": {"a": 13.947, "b": 8.709, "c": 6.367}, "sites": [["Sr", "4a", 0, 0, 0], ["Sr", "4c", 0.2228, 0.25, 0.4723], ["Si", "4c", 0.4037, 0.25, 0.9065], ["S", "4c", 0.0467, 0.25, 0.7162], ["S", "4c", 0.4093, 0.25, 0.2388], ["S", "8d", 0.1696, 0.5553, 0.2801]], "relaxed_in": "r²SCAN+rVV10", "starting_structure": "a guess, made by putting other elements into another crystal's structure, and relaxing or resizing it with learned potentials"}, "ground_state": {"method": "r²SCAN+rVV10", "program": "dft", "energy_above_hull_meV_per_atom": 44, "magnetic_order": "none"}, "notes_on_the_results": {"notes": ["Without the coupling, neither edge is a threefold level that lies clear of the other bands, so no split-off energy is given.", "The remaining notes are on the crystal's structure and ground state.", "The crystal lies 44 meV per atom above another structure of this formula, one from the Materials Project in space group P2_1/m."]}, "run_times": {"this_property": ["r²SCAN single point (28 atoms, 12 k-points): 15 s on 4 vCPUs (AMD EPYC).", "r²SCAN single point (28 atoms, 48 k-points): 12 s on 16 vCPUs (AMD EPYC).", "r²SCAN single point with band energies, 3 runs (28 atoms, 12 k-points): from 10 s (bands at 12 k-points) to 33 s (bands at 80 k-points) on 16 vCPUs (AMD EPYC), summing to 56 s.", "r²SCAN+SOC single point with band energies (28 atoms, 12 k-points, with a search for the band edges over many further k-points): 24 s on 16 vCPUs (AMD EPYC).", "Together these used 26 vCPU-minutes."]}}